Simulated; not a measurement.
{"formula": "Mg4Te3S", "space_group": "Pmm2", "property": "refractive index and optical absorption", "method": {"name": "r²SCAN+rVV10 by independent particles, moved to HSE06's gap, without excitons, local fields, phonons or spin–orbit coupling", "program": "dft", "known_error": "In our tests on 54 crystals with direct gaps over 1.2 eV, it missed the refractive index measured below the gap by 3% on average, while Abbe numbers were about a quarter too high, and absorption near the edge was often only half the measured."}, "notes": ["If p, d or f levels of Te form a band edge, spin–orbit coupling mixes them, which can brighten a weak or forbidden transition, though not one that parity forbids, and can shrink the spread between polarisations.", "The onsets share the error of HSE06's gap. In our tests on 150 semiconductors to which it gave 1 to 4 eV, HSE06 missed the measured gap by 0.3 eV on average, and was up to about 1 eV too narrow in ionic ones.", "The remaining notes are on the crystal's structure and ground state.", "The gap in r²SCAN+rVV10 is typically 20 to 30% too narrow, by our tests."], "caution": "Some of these results are doubtful; see the notes after them.", "values": {"refractive_index_at_long_wavelengths": 2.22, "electronic_permittivity": 4.94, "refractive_index_at_589_nm": 2.34, "refractive_index_at_589_nm_by_polarisation": {"along a": 2.33, "along b": 2.35, "along c": 2.35}, "birefringence_at_long_wavelengths": 0.013, "birefringence_at_589_nm": 0.019, "abbe_number": null, "onset_of_direct_absorption_at_1_per_μm_eV": 3.1, "onset_above_band_gap_eV": 0.44, "onset_of_direct_absorption_at_10_per_μm_eV": 4.35, "direct_absorption_at_589_nm_per_μm": 0, "efficiency_of_an_ideal_solar_cell_0.5_μm_thick_by_direct_absorption_percent": 4.1}, "structure": {"cell": {"a": 4.413, "b": 8.891, "c": 6.171}, "sites": [["Mg", "1a", 0, 0, 0], ["Mg", "1b", 0, 0.5, 0.0623], ["Mg", "2h", 0.5, 0.2737, 0.4969], ["Te", "1c", 0.5, 0, 0.2703], ["Te", "2g", 0, 0.2645, 0.7666], ["S", "1d", 0.5, 0.5, 0.2635]], "relaxed_in": "r²SCAN+rVV10", "starting_structure": "a calculated one from the Materials Project"}, "ground_state": {"method": "r²SCAN+rVV10", "program": "dft", "energy_above_hull_meV_per_atom": 44, "magnetic_order": "none"}, "notes_on_the_results": {"notes": ["Every transition is moved up by 0.33 eV, which makes the least direct gap 2.74 eV, as in HSE06. The band gap in HSE06 is 2.65 eV, and without phonons nothing is absorbed between the two.", "The transition across r²SCAN+rVV10's least direct gap, at Γ, is weak: its Kane energy 2|p|²/m is 0.91 eV, as a mean over polarisations (2.7 along a, 0.00 along b and 0.00 along c). The first transition at that point whose mean Kane energy is 1 eV or more lies 0.36 eV higher.", "Direct absorption that is under 1 per μm, but can still matter in a thick piece, begins at the least direct gap of 2.74 eV.", "Some polarisation reaches 1 per μm at 2.85 eV, and at 3.11 eV all of them do, a spread of 0.26 eV. By axis, it is first reached at 2.85 eV along a, 3.11 eV along b and 3.11 eV along c.", "Up to 10 eV, the mean ε₂, smoothed, has a peak of 13 at 5.6 eV.", "The mean index rises by 0.0989 from 656 to 486 nm, for an Abbe number of 13.6, which doesn't count, since the crystal absorbs at or near those wavelengths.", "Sunlight (AM1.5G) offers 4.5 mA/cm² above the band gap of 2.65 eV, of which a film 500 nm thick on a mirror, with no reflection at its front, absorbs 1.9 by direct transitions. With only the radiative loss of a perfect absorber with that gap, a film's efficiency would be 4.1%.", "Spin–orbit coupling, which is left out, narrows the least direct gap by 0.19 eV, and may move the onsets by as much.", "The remaining notes are on the crystal's structure and ground state.", "Another structure of this formula, one from Alexandria in space group Pmn2_1, lies 15 meV per atom below the crystal."]}, "run_times": {"this_property": ["HSE06 single point with band energies (8 atoms, 54 k-points, bands at 5 k-points): 18 s on 16 vCPUs (AMD EPYC).", "r²SCAN+rVV10 single point with independent-particle optics, 2 runs (8 atoms, 80 k-points): 21 s (1 k-point for the optics, 16 empty bands) and 2.5 min (43 empty bands) on 4 vCPUs (AMD EPYC).", "Together these used 16 vCPU-minutes."]}}